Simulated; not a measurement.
{"material": "amorphous SiO₂/largely crystalline HfO₂ with an oxide layer of 75% Ca and 25% Sc", "family": "dipole layers between amorphous silica and largely crystalline hafnia", "design": {"dopant": "Ca", "codopant": "Sc", "share": 25}, "added_cations_1e14_per_cm2": {"Ca": 5.44, "Sc": 1.81}, "method": "Learned potentials made this structure. NEP89 quenched the two films, and PET-MAD relaxed them, and then, with every mass set to 25 u, melted the middle of the stack at 5000 K, held it at 3200 K for 4.5 ps, cooled it to 1400 K in 9 ps and then to 100 K, and relaxed it. r²SCAN at 500 eV (PAW, Γ point, dipole correction) then relaxed it for up to 12 steps, towards 0.12 eV/Å. Atoms tagged 0 stayed where the potentials put them, and those tagged 2 moved as one body. The undoped stacks' and crystalline oxides' values were calculated beforehand in the DFT code, with the same PAW files. A threshold shift is the vacuum step of a blank, which is the same stack with a layer of HfO₂, less this stack's.", "check_against_measurements": "This method missed its check: for six elements, differences between mean shifts were 0.32 V off, where 0.25 was allowed and predicting no change gives 0.44. That supports a large change's direction, and not its size. The other quantities are unchecked. No measured shift was compared for Ca. Measured with Sc alone, in other stacks: −0.05 V for a whole film of its oxide, with fixed charge taken out (Adachi et al., ECS Transactions 11(4), 157, 2007).", "limits": "There is no silicon channel, gate metal or fixed charge, and the layer was put at the interface by hand. The potentials have no explicit long-range electrostatics. PET-MAD's energies favour large dipoles more than r²SCAN's do, so it probably exaggerates differences between layers. The slab's free faces can set its gap. The melt's height is fixed by an assumed volume for each oxide, which the added thickness mostly repeats.", "note": "This is one small glass. Its step scatters from glass to glass by 0.6 to 1.2 V, depending on the layer, so only the mean of many is a prediction. A state's shares are as the DFT code divides it among the atoms, and another division would give other shares.", "zero_of_the_shifts": "The blank only adds HfO₂ to HfO₂, which should shift nothing, yet its vacuum step lies 0.26 ± 0.05 V from that of the stack with no layer, for an unknown cause. So the zero of these shifts is unsure by about that much, and those from the blank were mostly more negative than the measured ones.", "threshold_shift_of_all_cells_V": {"mean": -0.64, "standard_error": 0.078, "cells": 128, "mean_from_the_stack_with_no_layer": -0.376}, "r2SCAN": {"vacuum_step_hafnia_less_silica_eV": -0.852, "slab_gap_eV": 4.129, "highest_filled_state_shares": {"Si": 0.04, "O": 0.94, "Hf": 0.0, "Ca": 0.01, "Sc": 0.0}, "lowest_empty_state_shares": {"Si": 0.0, "O": 0.41, "Hf": 0.57, "Ca": 0.01, "Sc": 0.02}, "threshold_shift_V": -0.657, "largest_force_left_eV_per_angstrom": 0.757, "dopants": {"Ca": {"effective_coordination_number": 4.49, "oxygen_bond_angstrom": 2.358, "share_of_its_oxygens_on_Si": 0.78, "share_of_its_oxygens_on_Hf": 0.3}, "Sc": {"effective_coordination_number": 4.72, "oxygen_bond_angstrom": 2.052, "share_of_its_oxygens_on_Si": 0.56, "share_of_its_oxygens_on_Hf": 0.56}}, "Si_O_Si_bridges": 40, "oxygens_on_one_Si": 16, "O_O_bonds": 0}, "structure_from_the_learned_potentials": {"cell_angstrom": [10.5, 10.5, 29.0], "elements": "Si O O O O O O Si O Si O O Si O Si Si O O O O O O O Si O Si Si Si O Si O O Si O Si O O O Si Si O O O O O O Si Si O O O O O O Si Si O O O O O Si Si O O O O Si O Si O Si O Hf Hf O Hf Hf Hf O O Hf Hf O O Hf Hf O Hf O O O O O O O Hf O Hf Hf O O O Hf O O O O O O Hf O O Hf O O O Hf O O O Hf O O O Hf O Hf O O O O O O O Hf Hf O Hf Hf O O O O O Ca Sc O Ca O O Sc Ca O O Ca O O O Ca Ca", "tags": "00010101010100010110011010101001110000010110100111100011001011001011111012222121222122121121212221111221221122111111122222211221112121211221211111111111111111111", "positions_angstrom": [[4.192, 7.309, 6.454], [10.113, 2.678, 7.13], [5.676, 0.878, 5.332], [4.4, 4.668, 12.486], [7.445, 2.252, 6.837], [0.464, 5.942, 13.899], [2.158, 2.069, 6.608], [6.267, 9.369, 11.451], [2.629, 6.923, 6.226], [2.501, 1.02, 13.649], [1.363, 6.406, 8.554], [2.332, 5.488, 10.978], [7.486, 5.762, 8.788], [6.693, 7.176, 8.675], [5.198, 10.013, 6.151], [8.269, 0.311, 9.983], [8.448, 8.192, 6.587], [7.788, 5.243, 10.269], [7.549, 4.286, 16.245], [10.499, 6.681, 6.187], [5.989, 3.708, 5.464], [3.819, 3.419, 10.215], [1.822, 8.052, 10.6], [3.377, 1.341, 7.404], [10.115, 8.287, 12.738], [1.363, 6.176, 6.926], [8.976, 9.439, 12.455], [5.959, 2.256, 6.214], [5.448, 9.224, 12.812], [1.162, 3.162, 7.29], [6.44, 9.789, 7.172], [9.643, 3.828, 11.67], [1.32, 6.584, 10.175], [9.421, 10.436, 11.136], [8.837, 1.728, 7.434], [5.156, 6.067, 6.094], [8.263, 9.516, 8.99], [6.666, 4.734, 7.834], [5.213, 7.354, 9.292], [9.122, 5.238, 11.245], [4.788, 8.552, 5.548], [1.371, 9.33, 16.084], [4.754, 6.025, 10.164], [4.737, 2.256, 7.314], [6.82, 0.279, 10.764], [1.644, 3.34, 8.845], [6.424, 5.077, 6.24], [2.906, 9.278, 15.501], [7.687, 8.598, 11.798], [3.459, 2.368, 13.383], [1.037, 1.538, 14.09], [8.926, 6.031, 8.105], [8.643, 1.626, 9.042], [3.774, 10.405, 6.82], [3.98, 3.832, 13.894], [5.975, 4.751, 16.004], [4.245, 7.67, 8.051], [7.83, 5.786, 5.739], [5.286, 8.593, 10.354], [1.404, 4.589, 6.603], [8.608, 6.099, 12.569], [9.709, 6.882, 13.517], [8.938, 6.659, 6.594], [8.978, 0.225, 6.822], [8.619, 10.18, 13.783], [2.813, 1.052, 8.901], [10.317, 6.197, 10.636], [2.521, 2.466, 9.868], [1.663, 2.032, 11.108], [3.858, 4.879, 10.944], [5.81, 6.131, 15.258], [8.029, 9.513, 7.38], [6.072, 7.211, 18.078], [9.539, 1.512, 23.242], [4.291, 9.346, 22.14], [0.792, 7.907, 23.665], [6.04, 1.51, 23.242], [0.854, 3.018, 18.451], [9.539, 6.762, 23.24], [4.241, 6.842, 19.8], [2.541, 8.229, 21.848], [7.788, 9.348, 22.144], [2.54, 6.758, 23.238], [4.362, 4.318, 19.975], [0.786, 5.466, 23.607], [0.79, 4.095, 22.139], [9.38, 5.585, 19.518], [7.785, 5.468, 23.614], [2.553, 0.47, 19.598], [0.742, 9.579, 19.975], [7.791, 2.661, 23.668], [0.672, 6.828, 19.391], [6.04, 2.981, 21.852], [4.272, 9.063, 16.366], [7.791, 7.91, 23.668], [4.289, 7.907, 23.666], [7.788, 4.098, 22.142], [8.781, 7.134, 14.833], [7.73, 8.309, 18.538], [6.098, 0.603, 19.533], [7.839, 9.669, 20.048], [2.54, 2.978, 21.847], [4.288, 2.658, 23.666], [4.346, 8.359, 18.32], [7.785, 0.219, 23.616], [9.528, 0.259, 21.657], [4.317, 1.635, 19.823], [8.8, 6.7, 17.847], [0.792, 2.657, 23.666], [2.535, 0.254, 21.656], [0.934, 8.293, 17.925], [7.69, 4.397, 19.828], [2.55, 1.848, 17.993], [4.18, 3.087, 18.385], [3.312, 0.255, 14.878], [9.715, 4.207, 17.808], [2.762, 7.078, 17.754], [0.79, 9.345, 22.14], [9.538, 8.233, 21.853], [6.035, 0.258, 21.656], [0.786, 0.216, 23.609], [4.29, 4.096, 22.139], [2.536, 5.504, 21.655], [7.917, 1.58, 19.331], [2.736, 4.623, 14.537], [6.04, 6.759, 23.241], [6.034, 5.507, 21.654], [6.013, 5.735, 19.517], [0.798, 1.624, 19.899], [0.542, 6.674, 16.546], [4.29, 0.216, 23.612], [7.877, 1.307, 16.119], [6.041, 8.232, 21.853], [4.422, 9.62, 19.985], [9.527, 5.508, 21.655], [8.04, 2.588, 17.511], [9.652, 0.356, 19.472], [9.539, 2.983, 21.853], [2.54, 1.509, 23.239], [2.477, 5.825, 19.444], [4.289, 5.465, 23.611], [7.744, 6.941, 20.028], [5.364, 4.659, 17.562], [0.696, 4.352, 20.011], [9.532, 9.339, 17.974], [9.954, 0.368, 15.491], [9.284, 5.742, 16.277], [9.973, 1.626, 17.715], [0.923, 3.505, 12.824], [6.214, 9.756, 18.02], [5.859, 2.005, 17.8], [2.002, 6.33, 15.274], [6.732, 7.421, 13.844], [2.861, 7.978, 14.47], [5.166, 3.616, 15.024], [3.353, 8.399, 12.309], [2.556, 9.498, 18.307], [2.459, 4.339, 18.067], [2.496, 10.398, 12.48], [5.762, 0.479, 16.019], [1.263, 10.313, 10.68]]}, "structure_after_r2SCAN": {"cell_angstrom": [10.5, 10.5, 29.0], "elements": "Si O O O O O O Si O Si O O Si O Si Si O O O O O O O Si O Si Si Si O Si O O Si O Si O O O Si Si O O O O O O Si Si O O O O O O Si Si O O O O O Si Si O O O O Si O Si O Si O Hf Hf O Hf Hf Hf O O Hf Hf O O Hf Hf O Hf O O O O O O O Hf O Hf Hf O O O Hf O O O O O O Hf O O Hf O O O Hf O O O Hf O O O Hf O Hf O O O O O O O Hf Hf O Hf Hf O O O O O Ca Sc O Ca O O Sc Ca O O Ca O O O Ca Ca", "tags": "00010101010100010110011010101001110000010110100111100011001011001011111012222121222122121121212221111221221122111111122222211221112121211221211111111111111111111", "positions_angstrom": [[4.192, 7.309, 6.454], [10.113, 2.678, 7.13], [5.676, 0.878, 5.332], [4.505, 4.738, 12.345], [7.445, 2.252, 6.837], [0.16, 5.91, 13.883], [2.158, 2.069, 6.608], [6.158, 9.452, 11.4], [2.629, 6.923, 6.226], [2.614, 1.135, 13.456], [1.363, 6.406, 8.554], [2.347, 5.505, 10.953], [7.486, 5.762, 8.788], [6.693, 7.176, 8.675], [5.198, 10.013, 6.151], [8.196, 0.333, 9.966], [8.448, 8.192, 6.587], [7.77, 5.118, 10.207], [7.801, 4.57, 15.817], [10.499, 6.681, 6.187], [5.989, 3.708, 5.464], [3.805, 3.411, 10.172], [1.688, 8.051, 10.596], [3.377, 1.341, 7.404], [9.972, 8.365, 12.66], [1.363, 6.176, 6.926], [8.77, 9.461, 12.461], [5.959, 2.256, 6.214], [5.337, 9.503, 12.756], [1.162, 3.162, 7.29], [6.44, 9.789, 7.172], [9.579, 3.776, 11.705], [1.272, 6.558, 10.169], [9.258, 10.516, 11.212], [8.837, 1.728, 7.434], [5.156, 6.067, 6.094], [8.263, 9.516, 8.99], [6.666, 4.734, 7.834], [5.213, 7.354, 9.292], [9.055, 5.169, 11.234], [4.788, 8.552, 5.548], [1.707, 9.544, 15.742], [4.747, 5.999, 10.055], [4.737, 2.256, 7.314], [6.701, 0.32, 10.635], [1.644, 3.34, 8.845], [6.424, 5.077, 6.24], [3.24, 9.429, 15.165], [7.532, 8.641, 11.75], [3.571, 2.458, 13.132], [1.175, 1.658, 13.974], [8.926, 6.031, 8.105], [8.643, 1.626, 9.042], [3.774, 10.405, 6.82], [4.098, 3.892, 13.705], [6.211, 4.912, 15.618], [4.245, 7.67, 8.051], [7.83, 5.786, 5.739], [5.192, 8.58, 10.364], [1.404, 4.589, 6.603], [8.475, 6.151, 12.401], [9.508, 6.924, 13.37], [8.938, 6.659, 6.594], [8.978, 0.225, 6.822], [8.302, 10.092, 13.84], [2.813, 1.052, 8.901], [10.306, 6.076, 10.619], [2.51, 2.448, 9.864], [1.64, 2.039, 11.103], [3.87, 4.884, 10.861], [5.656, 6.224, 14.939], [8.029, 9.513, 7.38], [6.522, 7.406, 17.518], [9.928, 1.726, 22.738], [4.68, 9.559, 21.638], [1.181, 8.12, 23.162], [6.429, 1.724, 22.739], [1.239, 3.219, 17.947], [9.928, 6.975, 22.737], [4.674, 7.074, 19.298], [2.93, 8.442, 21.345], [8.178, 9.562, 21.641], [2.929, 6.972, 22.734], [4.679, 4.533, 19.494], [1.176, 5.679, 23.104], [1.179, 4.308, 21.636], [9.808, 5.82, 19.035], [8.174, 5.682, 23.111], [2.929, 0.66, 19.099], [1.1, 9.799, 19.463], [8.18, 2.874, 23.165], [1.16, 7.032, 18.97], [6.429, 3.194, 21.349], [4.734, 9.213, 15.861], [8.18, 8.123, 23.165], [4.678, 8.12, 23.163], [8.177, 4.312, 21.639], [8.654, 7.292, 14.711], [8.148, 8.514, 18.05], [6.48, 0.809, 19.028], [8.227, 9.88, 19.547], [2.929, 3.192, 21.344], [4.677, 2.871, 23.163], [4.799, 8.583, 17.845], [8.174, 0.433, 23.113], [9.917, 0.473, 21.154], [4.677, 1.835, 19.347], [9.376, 7.018, 17.452], [1.181, 2.87, 23.162], [2.924, 0.468, 21.152], [1.231, 8.52, 17.499], [8.089, 4.602, 19.263], [2.914, 2.043, 17.51], [4.537, 3.267, 17.918], [3.562, 0.445, 14.625], [10.083, 4.441, 17.329], [3.254, 7.224, 17.218], [1.179, 9.558, 21.637], [9.928, 8.447, 21.35], [6.424, 0.472, 21.153], [1.176, 0.43, 23.106], [4.679, 4.31, 21.636], [2.925, 5.718, 21.152], [8.286, 1.816, 18.9], [2.848, 4.649, 14.382], [6.429, 6.972, 22.738], [6.423, 5.721, 21.151], [6.421, 5.944, 19.009], [1.191, 1.841, 19.406], [0.984, 6.911, 16.171], [4.679, 0.429, 23.109], [8.244, 1.734, 15.676], [6.43, 8.445, 21.35], [4.854, 9.843, 19.488], [9.916, 5.722, 21.152], [8.398, 2.932, 17.135], [10.013, 0.614, 18.999], [9.928, 3.196, 21.35], [2.929, 1.723, 22.736], [2.919, 6.011, 18.976], [4.678, 5.678, 23.108], [8.107, 7.146, 19.54], [5.711, 4.863, 17.208], [1.109, 4.545, 19.499], [9.897, 9.644, 17.453], [10.129, 0.502, 15.257], [9.742, 5.921, 15.809], [10.307, 1.883, 17.283], [0.92, 3.666, 12.796], [6.621, 9.974, 17.496], [6.246, 2.244, 17.373], [2.733, 6.384, 15.466], [6.448, 8.136, 14.44], [3.161, 8.023, 14.29], [5.359, 3.673, 14.789], [3.365, 8.387, 12.112], [2.974, 9.618, 17.876], [2.829, 4.586, 17.491], [2.497, 10.401, 12.4], [6.192, 0.943, 15.388], [1.095, 10.316, 10.756]]}, "run_times": ["melt and quench of 2 cells with the learned potential PET-MAD, 64 runs (161 atoms): 2,062 to 7,058 s each on 4 vCPUs (AMD EPYC, Intel Xeon).", "r²SCAN relaxation, 128 runs (161 atoms): 92 to 856 s each on 16 vCPUs (AMD EPYC, Intel Xeon).", "HSE06 single point, 4 runs (161 atoms): 427 to 442 s each on 16 vCPUs (AMD EPYC)."]}